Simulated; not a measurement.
{"formula": "C15H18O2S", "space_group": "P2_1", "property": "effective masses", "method": {"name": "r²SCAN+rVV10 without spin–orbit coupling or phonons, as the bare bands' conductivity masses, averaged over each edge's carriers at 300 K", "program": "The DFT code and BoltzTraP2 26.3.1"}, "notes": ["A carrier's mass is the harmonic mean over directions.", "The distance to the next band is the least at one k-point, among the states within 0.1 eV of the edge.", "A density-of-states mass gives the effective density of states at 300 K, and can lie under the conductivity mass where a band isn't parabolic.", "Values are capped at 50 mₑ. A heavier mass is only rough, and the interpolation's noise can make it far too light.", "Coordinates of k are in the reciprocal axes of the conventional cell.", "The remaining notes are on the crystal's structure and ground state.", "In a crystal of molecules, the gap in r²SCAN+rVV10 was typically 35 to 45% narrower than by G₀W₀ in our tests."], "caution": "Some of these results are doubtful; see the notes after them.", "values": {"electron_mass_mₑ": 2.2, "electron_masses_by_direction_mₑ": {"along b": 0.92, "along a": 3.9, "normal to the ab plane": "over 50"}, "electron_density_of_states_mass_mₑ": 2.8, "effective_density_of_conduction_states_at_300_K_per_cm3": 1.2e+20, "conduction_bottom_at": "zone-boundary point k = (0, 0, 0.5)", "distance_to_the_next_conduction_band_eV": 0.0, "hole_mass_mₑ": 6.0, "hole_masses_by_direction_mₑ": {"along b": 2.7, "along a": 7.4, "normal to the ab plane": "over 50"}, "hole_density_of_states_mass_mₑ": 4.4, "effective_density_of_valence_states_at_300_K_per_cm3": 2.3e+20, "valence_top_at": "zone-boundary point k = (0.5, 0, −0.5)", "distance_to_the_next_valence_band_eV": 0.09}, "structure": {"cell": {"a": 7.501, "b": 5.207, "c": 17.246, "beta": 97.36}, "sites": [["C", "2a", 0.0021, 0, 0.1498], ["C", "2a", 0.0307, 0.7083, 0.2651], ["C", "2a", 0.0885, 0.3945, 0.7822], ["C", "2a", 0.1243, 0.6688, 0.9042], ["C", "2a", 0.1582, 0.7708, 0.3231], ["C", "2a", 0.1642, 0.8685, 0.4929], ["C", "2a", 0.1925, 0.862, 0.5742], ["C", "2a", 0.2404, 0.0656, 0.4533], ["C", "2a", 0.291, 0.054, 0.6163], ["C", "2a", 0.301, 0.5289, 0.9274], ["C", "2a", 0.3402, 0.2581, 0.4951], ["C", "2a", 0.3629, 0.2533, 0.5763], ["C", "2a", 0.3759, 0.4298, 0.8546], ["C", "2a", 0.4036, 0.5706, 0.1521], ["C", "2a", 0.4489, 0.7958, 0.1244], ["H", "2a", 0.0148, 0.5075, 0.2484], ["H", "2a", 0.0088, 0.5857, 0.9962], ["H", "2a", 0.0447, 0.8374, 0.1164], ["H", "2a", 0.0824, 0.722, 0.4611], ["H", "2a", 0.1203, 0.5557, 0.7447], ["H", "2a", 0.1234, 0.1055, 0.1729], ["H", "2a", 0.1337, 0.7072, 0.6043], ["H", "2a", 0.1515, 0.8481, 0.8745], ["H", "2a", 0.2434, 0.6253, 0.3539], ["H", "2a", 0.2794, 0.3654, 0.9652], ["H", "2a", 0.3095, 0.0517, 0.6797], ["H", "2a", 0.2737, 0.4851, 0.1327], ["H", "2a", 0.3544, 0.8981, 0.0822], ["H", "2a", 0.3986, 0.6571, 0.9601], ["H", "2a", 0.3979, 0.5969, 0.8175], ["H", "2a", 0.4018, 0.4096, 0.4646], ["H", "2a", 0.4391, 0.4051, 0.6084], ["H", "2a", 0.5059, 0.9674, 0.8048], ["O", "2a", 0.0419, 0.7441, 0.9712], ["O", "2a", 0.251, 0.2631, 0.8106], ["S", "2a", 0.2103, 0.0878, 0.3501]], "relaxed_in": "r²SCAN+rVV10", "starting_structure": "a measured one from the Crystallography Open Database"}, "ground_state": {"method": "r²SCAN+rVV10", "program": "dft", "energy_above_hull_meV_per_atom": 187, "magnetic_order": "none"}, "notes_on_the_results": {"notes": ["Electrons, whose edge lies at the zone-boundary point k = (0, 0, 0.5): 0.92 mₑ along b, 3.92 along a and 4800 normal to the ab plane, with a harmonic mean of 2.24. Their density-of-states mass, with all bands and valleys, is 2.82 mₑ. At the edge's own wavevector, the next band lies 0.33 eV higher. Among the states within 0.1 eV of the edge, that vertical distance falls to zero.", "Holes, whose edge lies at the zone-boundary point k = (0.5, 0, −0.5): 2.73 mₑ along b, 7.40 along a and 2800 normal to the ab plane, with a harmonic mean of 5.97. Their density-of-states mass, with all bands and valleys, is 4.41 mₑ. At the edge's own wavevector, the next band lies 0.27 eV lower. Among the states within 0.1 eV of the edge, that vertical distance falls to about 0.09 eV."], "on_the_method": {"known_error": "We have no test on crystals of molecules or on bands as narrow as its holes', whose masses depend strongly on the functional, and whose real carriers often hop as small polarons."}}, "run_times": {"this_property": ["r²SCAN+rVV10 single point with band energies, 6 runs (72 atoms, 18 k-points): from 9 s (bands at 1 k-point) to 2.2 min (bands at 153 k-points) on 16 vCPUs, summing to 8.1 min.", "BoltzTraP2, band interpolation and Boltzmann transport (72 atoms, 6 bands, 326 irreducible k-points): 2 s on 4 vCPUs (AMD EPYC).", "Together these used 2.2 vCPU-hours."]}}